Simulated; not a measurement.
{"formula": "Cr2P5O15", "space_group": "P2/c", "property": "refractive index and optical absorption", "method": {"name": "r²SCAN+U by independent particles, moved to HSE06's gap, without excitons, local fields, phonons or spin–orbit coupling", "program": "dft", "known_error": "We have no test on magnets, and in our tests on 54 other crystals with direct gaps over 1.2 eV, it missed the refractive index measured below the gap by 3% on average."}, "notes": ["Those differ slightly, which adds to the error of any difference between the runs, and can by itself fail a check.", "HSE06 can hold up moments and open a false gap in a compound that is really a metal, as many with one d electron or a mixed valence are.", "The onsets share the error of HSE06's gap. In our tests on 44 magnetic insulators of 3d metals, HSE06 missed the measured gap, mostly an edge of absorption, by 0.7 eV on average, and was usually too wide.", "Coordinates of k are in the reciprocal axes of the conventional cell.", "The remaining notes are on the crystal's structure and ground state.", "In our tests on oxides, the gap in r²SCAN with a U missed measured ones by 0.5 eV on average, and was about as often too wide as too narrow.", "r²SCAN+U can choose the wrong magnetic order, or give one to a crystal that really has none."], "caution": "Some of these results are doubtful; see the notes after them.", "structure": {"cell": {"a": 5.24, "b": 8.063, "c": 13.343, "beta": 106.52}, "sites": [["Cr", "4g", 0.0767, 0.2083, 0.4695], ["P", "2e", 0, 0.4324, 0.25], ["P", "4g", 0.3523, 0.3235, 0.893], ["P", "4g", 0.5075, -0.0149, 0.8591], ["O", "2f", 0.5, 0.0934, 0.25], ["O", "4g", 0.0689, 0.3421, 0.164], ["O", "4g", 0.1549, 0.3021, 0.9523], ["O", "4g", 0.2015, 0.0112, 0.582], ["O", "4g", 0.2466, 0.4454, 0.7972], ["O", "4g", 0.3541, 0.1246, 0.4091], ["O", "4g", 0.3575, 0.155, 0.8267], ["O", "4g", 0.3668, 0.3662, 0.5518]], "relaxed_in": "r²SCAN+U (U = 1 eV on Cr)", "starting_structure": "a calculated one from the Materials Project"}, "values": {"refractive_index_at_long_wavelengths": 2.18, "electronic_permittivity": 4.97, "refractive_index_at_589_nm": 1.57, "refractive_index_at_589_nm_by_polarisation": {"along b": 1.41, "at 24° from a": 1.65, "at 41° from c": 1.67}, "birefringence_at_long_wavelengths": 1.014, "birefringence_at_589_nm": 0.26, "abbe_number": null, "onset_of_direct_absorption_at_1_per_μm_eV": 0.66, "onset_above_band_gap_eV": 0.04, "onset_of_direct_absorption_at_10_per_μm_eV": 0.7, "direct_absorption_at_589_nm_per_μm": 0, "efficiency_of_an_ideal_solar_cell_0.5_μm_thick_by_direct_absorption_percent": 5.0}, "ground_state": {"method": "r²SCAN+U", "program": "dft", "energy_above_hull_meV_per_atom": 61, "magnetic_order": "ferromagnetic", "kind_of_order_is_decided_in_this_method": false}, "notes_on_the_results": {"notes": ["Every transition is moved up by 0.37 eV, which makes the least direct gap 0.66 eV, as in HSE06. The band gap in HSE06 is 0.62 eV, and without phonons nothing is absorbed between the two.", "The transition across r²SCAN+U's least direct gap, at the zone-boundary point k = (0.5, 0, 0), is weak: its Kane energy 2|p|²/m is 0.06 eV, as a mean over polarisations. No transition at that point up to 3.0 eV higher has a mean Kane energy of 1 eV. But absorption is strong just above that gap, so the transition across the least direct gap doesn't describe the edge.", "The polarisations' onsets lie close together: their spread, from where one reaches 1 per μm to where all do, is 0.03 eV.", "Up to 8 eV, the mean ε₂, smoothed by 0.1 eV, has peaks of 9.1 at 0.7 eV and 0.18 at 1.9 eV.", "The mean index rises by 0.0550 from 656 to 486 nm, for an Abbe number of 10.5, which doesn't count, since the crystal absorbs at or near those wavelengths.", "The mean indices, the absorption, its onsets and the efficiency are from n and k averaged over the three principal polarisations, whose permittivities are the eigenvalues of the complex tensor. The electronic permittivity is the mean of those eigenvalues in the static limit, and so needn't be the mean index squared.", "Sunlight (AM1.5G) offers 61.4 mA/cm² above the band gap of 0.62 eV, of which a film 500 nm thick on a mirror, with no reflection at its front, absorbs 17.0. With only the radiative loss of a perfect absorber with that gap, a film's efficiency would be 5.0%. That is as uncertain as the absorption near the edge.", "At photon energies where a polarisation has a negative ε₁ and an ε₂ under 0.05, it reflects light and hardly absorbs it, so its k counts as zero in the absorption, the onsets and the efficiency. That holds for a uniform film, and for these smeared lines, which have no far tails. Lines with tails could absorb much of that light, and so could a film of very fine grains, unless all three ε₁ are negative. Counting that k would raise the efficiency from 5.0 to 9.6%.", "The shift exceeds the gap that it corrects, so the strength of the absorption near the edge is uncertain. Where that absorption is strong, the index is uncertain too, even at long wavelengths. In a magnet one shift for all transitions is crude, and those within an ion's own shell, which colour many such crystals, are missing.", "The remaining notes are on the crystal's structure and ground state.", "The magnetic order is undecided, since the lowest states are too close to rank with confidence."]}, "run_times": {"this_property": ["HSE06 single point with band energies, 2 runs (44 atoms, 16 k-points, spin-polarised): 57 s (bands at 5 k-points) and 63 s (bands at 7 k-points) on 32 vCPUs (AMD EPYC).", "PBEsol+U single point (44 atoms, 6 k-points, spin-polarised): 14 s on 16 vCPUs (Intel Xeon).", "PBEsol+U single point (44 atoms, 6 k-points, spin-polarised): 21 s on 4 vCPUs (Intel Xeon 6975P-C).", "PBEsol+U search for the lowest filling of the orbitals (44 atoms, 6 k-points, spin-polarised, light settings): 1.8 min on 16 vCPUs (AMD EPYC).", "HSE06 single point with band energies (44 atoms, 16 k-points, bands at 7 k-points, spin-polarised): 6.0 min on 32 vCPUs (Intel Xeon).", "r²SCAN+U single point with independent-particle optics (44 atoms, 96 k-points, 291 bands, k·p interpolation between the k-points, spin-polarised): 2.0 min on 16 vCPUs (AMD EPYC).", "r²SCAN+U single point with independent-particle optics (44 atoms, 96 k-points, 1 k-point for the optics, 70 empty bands, spin-polarised): 2.0 min on 16 vCPUs (AMD EPYC).", "Together these used 5.9 vCPU-hours."]}}